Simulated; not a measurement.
{"formula": "Ag6Au5Sn", "space_group": "Immm", "property": "orbital make-up of the electronic states", "method": {"name": "r²SCAN, with Löwdin's projections of the states", "program": "our DFT code", "known_error": "In our tests on 61 crystals, our DFT code and VASP agreed within 0.05 eV on a centre and 1 point on a share nine times in ten, but another choice of orbitals often changes a share by 10 to 60% of itself, and typically moves a centre by 0.1 eV, or by 0.3 for an early metal's d and 0.7 for a metal's p."}, "notes": ["Our DFT code projects the states on free atoms' orbitals, made orthogonal by Löwdin's method, and our own script averages over energy, so counts and shares are approximate.", "A shell's centre is the mean energy of the middle 80% of its filled states, over all its element's atoms, and its marks are the means around their 10% and 90% points. Its count includes its share of the bonds, so a formally empty shell has one too.", "Energies are from the Fermi level, and states are counted down to −12 eV, or −17 for Sn 5s and Sn 5p. A shell may have gaps between its marks, so its centre is a mean and needn't be a level. Weight in a distant band can pull a mark far out, and the centre too.", "Densities of states are of both spins, and are converged to about 5%, except beside narrow peaks and in dips. Those at the Fermi level are averaged over about 0.1 eV, so beside a steep edge they take in its tail.", "These states are calculated without spin–orbit coupling, which would split Au 5d and Sn 5p."], "caution": "Some of these results are doubtful; see the notes after them.", "values": {"filled_shells": {"Ag 4d": {"electrons_per_atom": 9.9, "centre_eV": -4.79, "lower_mark_eV": -6.3, "upper_mark_eV": -3.2}, "Au 5d": {"electrons_per_atom": 9.8, "centre_eV": -4.42, "lower_mark_eV": -6.2, "upper_mark_eV": -2.8}, "Sn 5s": {"electrons_per_atom": 1.7, "centre_eV": -7.51, "lower_mark_eV": -9.9, "upper_mark_eV": -1.4}, "Sn 5p": {"electrons_per_atom": 3.0, "centre_eV": -3.8, "lower_mark_eV": -6.9, "upper_mark_eV": -0.6}}, "states_at_the_fermi_level_per_eV_per_atom": 0.26, "mean_states_per_eV_per_atom_in_ranges_from_the_fermi_level": {"−1.5 to 0 eV": 0.27, "−0.3 to 0 eV": 0.27, "0 to 0.3 eV": 0.27, "0 to 1.5 eV": 0.27}, "shares_at_the_fermi_level_percent": {"Sn 5p": 17, "Au 5d": 12, "Ag 4d": 9, "Sn 5s": 3, "the rest": 59}, "states_at_the_fermi_level_per_eV_per_atom_of_its_element": {"Ag 4d": 0.046, "Au 5d": 0.075, "Sn 5s": 0.095, "Sn 5p": 0.54}}, "structure": {"cell": {"a": 4.067, "b": 8.466, "c": 12.442}, "sites": [["Ag", "4g", 0, 0.2421, 0], ["Ag", "8l", 0, 0.2541, 0.3317], ["Au", "2b", 0, 0.5, 0.5], ["Au", "4i", 0, 0, 0.1671], ["Au", "4j", 0.5, 0, 0.3331], ["Sn", "2c", 0.5, 0.5, 0]], "relaxed_in": "r²SCAN", "starting_structure": "a calculated one from the Alexandria database"}, "ground_state": {"method": "r²SCAN", "program": "our DFT code", "energy_above_hull_meV_per_atom": 26, "magnetic_order": "none"}, "notes_on_the_results": {"notes": ["Within 1.5 eV of the Fermi level the density of states, per eV and atom and averaged over about 0.1 eV, is highest (0.31) at the lower end of that range. Within 1.5 eV of the Fermi level it is lowest (0.23) at +1.45 eV.", "The rest of the states lies in shells that aren't named, such as most elements' outer s, or in no orbital, as between the atoms. At the Fermi level it is so large that the named shells are a poor description. Most metals' empty p shells aren't projected on, so their neighbours' counts and shares take in part of that weight."]}, "run_times": {"this_property": ["Our DFT code, r²SCAN single point with density of states (12 atoms, 10×10×10 k-mesh, 18×18×18 k-mesh for the density of states): 1.9 min on 16 vCPUs (AMD EPYC)."]}}